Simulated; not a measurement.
{"formula": "PtTe2F", "space_group": "C2/m", "property": "refractive index and optical absorption", "method": {"name": "r²SCAN+rVV10 by independent particles, moved to HSE06's gap, without excitons, local fields, phonons or spin–orbit coupling", "program": "dft", "known_error": "In our tests on 54 crystals with direct gaps over 1.2 eV, it missed the refractive index measured below the gap by 3% on average, while Abbe numbers were about a quarter too high, and absorption near the edge was often only half the measured."}, "notes": ["Local fields would lower the index and the absorption most for light polarised perpendicular to its layers. In our tests on four layered semiconductors, that index less the one within the layers was 0.2 to 0.6 too high, so a large birefringence may be half the real one, and a small one many times too small or of the wrong sign. If p, d or f levels of Pt and Te form a band edge, spin–orbit coupling mixes them, which can shrink the spread between polarisations.", "The onsets share the error of HSE06's gap. We have no test on such crystals, and in our tests on nine compounds of Pd, Pt or Ir without moments, none an oxide, fluoride or chloride, HSE06 missed the measured gap by 0.3 eV on average, either way.", "Coordinates of k are in the reciprocal axes of the conventional cell.", "The remaining notes are on the crystal's structure and ground state.", "The ground state's two gaps alone don't show whether spin–orbit coupling has inverted the bands.", "Without spin–orbit coupling, a narrow gap in r²SCAN+rVV10 of a compound of Sb, Te, Hg or Tl can be too wide as well as too narrow.", "With spin–orbit coupling a gap in r²SCAN+rVV10 is usually too narrow, unless the bands are inverted, so it needn't be nearer the real one than the gap without."], "caution": "Some of these results are doubtful; see the notes after them.", "structure": {"cell": {"a": 13.099, "b": 3.953, "c": 7.164, "beta": 103.14}, "sites": [["Pt", "2a", 0, 0, 0], ["Pt", "2d", 0, 0.5, 0.5], ["Te", "4i", 0.1018, 0, 0.3736], ["Te", "4i", 0.3902, 0, 0.1065], ["F", "4i", 0.2744, 0, 0.8606]], "relaxed_in": "r²SCAN+rVV10", "starting_structure": "a calculated one from the Alexandria database"}, "values": {"refractive_index_at_long_wavelengths": 4.1, "electronic_permittivity": 16.8, "refractive_index_at_589_nm": 4.51, "refractive_index_at_589_nm_by_polarisation": {"at 32° from a": 3.65, "at 45° from c": 4.55, "along b": 5.21}, "birefringence_at_long_wavelengths": 1.328, "birefringence_at_589_nm": 1.562, "abbe_number": null, "onset_of_direct_absorption_at_1_per_μm_eV": 0.65, "onset_above_band_gap_eV": 0.02, "onset_of_direct_absorption_at_10_per_μm_eV": 1.13, "direct_absorption_at_589_nm_per_μm": 42, "efficiency_of_an_ideal_solar_cell_0.5_μm_thick_by_direct_absorption_percent": 20.1}, "ground_state": {"method": "r²SCAN+rVV10", "program": "dft", "energy_above_hull_meV_per_atom": 94, "magnetic_order": "none"}, "notes_on_the_results": {"notes": ["Every transition is moved up by 0.29 eV, which makes the least direct gap 0.64 eV, as in HSE06. That is also its band gap, to within 0.02 eV.", "The transition across r²SCAN+rVV10's least direct gap, at the zone-boundary point k = (1, 0, −0.5), is allowed: its Kane energy 2|p|²/m is 1.02 eV, as a mean over polarisations.", "Some polarisation reaches 1 per μm at 0.64 eV, and at 1.05 eV all of them do, a spread of 0.41 eV. The first polarisation lies nearly perpendicular to the ab plane and the last along b, 90° apart.", "Up to 8 eV, the mean ε₂, smoothed by 0.1 eV, has peaks of 18 at 2.3 eV and 9.9 at 6.1 eV.", "Light of 589 nm lies above the direct gap, so the index there is the real part of a complex one, which we haven't tested and which can change fast with the wavelength. The mean index doesn't rise from 656 nm to 486, where it is 4.61 and 3.67, so it has no Abbe number.", "Sunlight (AM1.5G) offers 61.3 mA/cm² above the band gap of 0.63 eV, of which a film 500 nm thick on a mirror, with no reflection at its front, absorbs 60.9. With only the radiative loss of a perfect absorber with that gap, a film's efficiency would be 20.1%.", "Spin–orbit coupling, which is left out, narrows the least direct gap by 0.09 eV, and may move the onsets by as much. A solar cell's efficiency could be far from this one.", "Spin–orbit coupling may invert these bands, which would make this spectrum's edge false."]}, "run_times": {"this_property": ["HSE06 single point with band energies (8 atoms, 80 k-points, bands at 4 k-points): 21 s on 16 vCPUs (AMD EPYC).", "HSE06 single point (8 atoms, 80 k-points): 17 s on 16 vCPUs (AMD EPYC).", "r²SCAN+rVV10 single point with independent-particle optics (8 atoms, 200 k-points, 100-point k-mesh for the optics, 102 bands, k·p interpolation between the k-points): 63 s on 4 vCPUs (AMD EPYC).", "r²SCAN+rVV10 single point with independent-particle optics (8 atoms, 200 k-points, 1 k-point for the optics, 21 empty bands): 28 s on 4 vCPUs (AMD EPYC).", "Together these used 16 vCPU-minutes."]}}